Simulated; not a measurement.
{"step": "HCl* → Cl* + H*", "covered_by": "Cl*, 10 in the cell, or 8.0 a nm²", "face": "tetragonal WSi₂(112)", "about": "Part of a network of reactions for the thermal atomic layer deposition of WSi2 on itself. The slab was cut from the crystal at rev-vdW-DF2's lattice (a = 3.226, c = 7.858 Å), and is 8.4 Å thick, with its lowest 57% of atoms held and Si outermost. In rev-vdW-DF2 it had the lowest surface energy of 19 endings of 9 low-index faces that aren't polar, each in its smallest cell, at chemical potentials midway between those of the film's equilibria with its two neighbouring solids. In rev-vdW-DF2's tests of this slab with Cl, CO and an adatom, a finer k-mesh than the energies' moved an energy of adsorption by up to 0.005 eV (0.3%), a wider cell (where the site was the same) by 0.04 eV (2.4%), and more held layers by 0.09 eV (5.5%), where the percentages are of those energies' mean size. Its outer atoms shift off their symmetric places, in patterns that lie within 0.02 eV a cell of one another. The film is taken to be this form of the crystal, though it may grow in another, or be amorphous.", "method": "Plane-wave PAW DFT in our DFT code. rev-vdW-DF2 made the structures and vibrations, from starts that learned potentials proposed, and r²SCAN+rVV10, optB88-vdW and RPBE are single points on those structures. optB88-vdW is close kin to rev-vdW-DF2, so their agreement shows little. RPBE has no dispersion, so it binds large fragments too weakly, to the slab and to each other. A star marks what is adsorbed. Energies are electronic, with no zero-point energy unless they say so. PET-MAD ran with D3 dispersion. The slab is W24Si60, with its lowest 48 atoms held, in a cell of 1.24 nm² by 25 Å, with a dipole correction. Its k-mesh is 2×2 shifted for structures and 3×3 for energies, which are extrapolated from a Gaussian smearing of 0.2 eV. Each energy had a search for lower electronic states. rev-vdW-DF2's also tested for a magnet, and the other methods have spin only where it found one. In a bond or a structure the slab's atoms are marked (s) and the layer's (l), and z is from the slab's highest atom under the layer alone. Atoms count as bonded within 1.22 times the sum of their covalent radii plus 0.1 Å, and hollows of different stacking aren't told apart. Wavenumbers are with the slab held still, so by the reduced mass the stretch of a bond to one of its atoms is too low, by up to about half where that atom is much the lighter. The layer is held still too, so the stretch of a heavy atom's bond to one of its light atoms can be several times too low. The layer's copies are spectators, and whatever the equation names is added to them. Every structure has that same count, which stay whole on the slab but are arranged anew, and its energy is taken against the layer alone, as its own search arranged it, which needn't be the lowest way. What is added can squeeze the spectators into the rest of a small cell, which can cost more than on a wide face at this coverage. Only a metal atom that is added, bare or in a complex, may bond to spectators, and not if one of its ligands is their like. Any other bond to one counts as another species, and so as another step. Whether such a layer would form, or last at a process's temperature, isn't tested here. Each reactant and product is at its lowest found, in a cell of its own with the whole layer.", "the_layer_alone_in_rev-vdW-DF2": {"copies_by_their_bonds": {"Cl to 1 Si": 9, "Cl to 1 Si and 1 W": 1}, "it_rebuilds_the_face": "It moves atoms of the slab by up to about 1.8 Å."}, "search": "The learned potential PET-MAD began 18 scans and 40 guesses with the bonds half made, tried tops in 96 further arrangements of the spectators, and refined the lowest. DFT tried 2 of its lowest paths, and a lower one may exist. Moves between sites, of the spectators too, are taken to be faster than the step.", "known_errors": ["Against 15 barriers of small molecules on Ru, Rh, Ir and NiAl, derived from measurements (three are those of functionals that match molecular beams, one of them RPBE), the mean absolute error was 0.41 eV (46% of the mean size) in rev-vdW-DF2, 0.50 (55%) in r²SCAN+rVV10, 0.35 (39%) in optB88-vdW and 0.16 (18%) in RPBE. On average rev-vdW-DF2 put the 7 from the gas 0.56 eV (77%) too low, the 5 splittings on the surface 0.29 eV (31%) too low and the 3 recombinations 0.28 eV (22%) too high. In rev-vdW-DF2, 29 differences between them of over 0.2 eV (0.87 on average) were 58% off, and 86% had the right sign. So rev-vdW-DF2 missed our pass mark (0.2 eV and 25%, with differences under 50% off and 85% right in sign). RPBE met it. Trends between faces are barely tested. No measured case had a halogen, a precursor or a large ligand, or was on Mo or a silicide.", "That check is of clean faces. Among spectators only two values were checked, water's binding among O on Ru and CO's barrier to burning among O on Rh (with 0.44 of a layer, against the measured 0.5), and the mean absolute error was 0.18 eV (20% of the mean size) in rev-vdW-DF2, 0.33 (37%) in r²SCAN+rVV10, 0.18 (21%) in optB88-vdW and 0.27 (30%) in RPBE. These are too few for a pass.", "A lower arrangement may exist. A fragment that is no step's reactant has seldom had such a start.", "Of 161 random states and tops on covered faces, a search twice as long from another seed found one lower by over 0.1 eV for 29 (18%), by 1.12 eV at most, and only a higher one for 25. It found one for 1 of the 2 that had none.", "In 14 random cases with no spin in the narrower cells, VASP's r²SCAN+rVV10 gave the saddles' heights over their two ends within 0.008 eV of this program's on average (1.0% of their mean size), and 0.04 eV at worst."], "outcome": "The top is a saddle that was converged on DFT's forces, with a negative curvature along its mode. DFT relaxations from its two sides gave the structures before and after it. Those could stop at 0.05 eV/Å, so either may be a shelf and no true minimum.", "top_above_the_reactants_eV": {"covered": {"rev-vdW-DF2": 0.56, "r²SCAN+rVV10": 0.59, "optB88-vdW": 0.62, "RPBE": 0.92, "range": "0.36 eV, 54% of their mean size (0.06 eV without RPBE)"}, "clean": {"rev-vdW-DF2": 0.2, "r²SCAN+rVV10": 0.22, "optB88-vdW": 0.25, "RPBE": 0.28}}, "top_above_the_free_molecule_eV": {"covered": {"r²SCAN+rVV10": 0.36, "RPBE": 1.02, "signs": "agree"}, "clean": {"rev-vdW-DF2": -0.06, "r²SCAN+rVV10": -0.07, "optB88-vdW": -0.05, "RPBE": 0.29}}, "top_above_the_products_eV": {"covered": {"r²SCAN+rVV10": 1.01, "optB88-vdW": 0.95, "RPBE": 0.78}, "clean": {"rev-vdW-DF2": 2.05, "r²SCAN+rVV10": 2.28, "optB88-vdW": 2.12, "RPBE": 2.1}}, "reaction_energy_eV": {"covered": {"r²SCAN+rVV10": -0.42, "RPBE": 0.13, "signs": "differ, but only by RPBE's"}, "clean": {"rev-vdW-DF2": -1.84, "r²SCAN+rVV10": -2.06, "optB88-vdW": -1.88, "RPBE": -1.83}}, "rise_of_the_top_from_the_clean_face_eV": {"r²SCAN+rVV10": 0.43, "optB88-vdW": 0.38, "RPBE": 0.72, "signs": "agree"}, "rates": {"about": "By transition-state theory, at kT/h over the highest in free energy of the top and the two sides, with no tunnelling, diffusion or count of equivalent paths. Where two fragments meet, a constant is per site, and is to be multiplied by both coverages. The adsorbate's atoms vibrate harmonically on a rigid slab, with imaginary modes and those under 50 cm⁻¹ raised to that, which understates the entropy of what is loosely bound. They leave out the layer's own vibrations and the entropy of its arrangements.", "°C": [200, 300, 400], "forward": {"rev-vdW-DF2_zero_point_change_to_the_top_eV": -0.07, "rev-vdW-DF2_prefactor_over_the_top_at_300_°C_per_s": "1.6e+11", "log10_rate_constant_per_s": {"rev-vdW-DF2": [6.0, 6.9, 7.5], "r²SCAN+rVV10": [5.7, 6.6, 7.3], "optB88-vdW": [5.4, 6.4, 7.1], "RPBE": [2.2, 3.8, 4.9], "range": [3.8, 3.1, 2.6], "range_without_RPBE": [0.6, 0.5, 0.4]}}, "backward": {"rev-vdW-DF2_zero_point_change_to_the_top_eV": -0.08, "rev-vdW-DF2_prefactor_over_the_top_at_300_°C_per_s": "9.6e+12", "log10_rate_constant_per_s": {"rev-vdW-DF2": [4.2, 5.8, 6.9], "r²SCAN+rVV10": [3.0, 4.8, 6.0], "optB88-vdW": [3.7, 5.3, 6.5], "RPBE": [5.4, 6.8, 7.8], "range": [2.4, 2.0, 1.8], "range_without_RPBE": [1.2, 1.0, 0.9]}}, "from_the_gas": {"about": "Of an ideal gas that is trapped at every collision, and then either leaves or takes this step, on 15 sites a nm². It assumes a free way to where the path begins, which may be a ready hole in the layer, so the real chance may be orders of magnitude lower.", "collisions_per_site_and_s_at_10_Pa": [13000.0, 12000.0, 11000.0], "log10_chance_per_collision_if_the_way_in_is_free": {"rev-vdW-DF2": [-6.0, -5.4, -4.9], "r²SCAN+rVV10": [-6.2, -5.6, -5.1], "optB88-vdW": [-5.9, -5.3, -4.9], "RPBE": [-13.3, -11.4, -10.0], "range": [7.4, 6.1, 5.1], "range_without_RPBE": [0.3, 0.3, 0.2]}}}, "in_rev-vdW-DF2": {"apart": {"HCl*": "it lies clear of the slab", "Cl*": "Cl to 1 Si", "H*": "H to 1 Si"}, "along_the_path": {"before": {"eV_against_the_top_on_the_structures_mesh": -0.43, "parting_Cl1–H2_Å": 1.31, "bonded": "it lies clear of the slab"}, "top": {"eV_against_the_top_on_the_structures_mesh": 0.0, "parting_Cl1–H2_Å": 1.48, "bonded": "Cl to 1 Si; H to 1 Si"}, "after": {"eV_against_the_top_on_the_structures_mesh": -1.13, "parting_Cl1–H2_Å": 3.13, "bonded": "Cl to 1 Si; H to 2 Si"}}, "at_the_top": {"bonds_to_the_slab_Å": {"Cl1–Si(s)": [2.39], "H2–Si(s)": [1.87]}, "own_bonds_Å": {"Cl1–H2": 1.48}, "bader_charge_e": -0.21, "bader_charges_e": {"Cl1": -0.38, "H2": 0.17}, "work_function_eV": {"the_layer_alone": 5.72, "with_it": 5.68}, "wavenumbers_cm-1": "379i 105 172 341 545 1102", "to_the_nearest_spectators_Å": ["Cl1–Cl(l) 3.18", "Cl1–Cl(l) 3.20", "Cl1–Cl(l) 3.33"], "structure_Å": "Cl1 0.00 0.00 1.43; H2 0.77 -0.27 0.20; Si(s) -1.05 1.48 -0.13; Si(s) 0.73 -0.32 -1.67; Cl(l) -2.17 2.33 1.41; Cl(l) 0.85 2.69 -0.08; Cl(l) 3.17 -0.95 1.07"}}, "notes": ["In RPBE the reactant lies above the free molecule at this structure, so barriers and rates from that state mean little there."], "notes_on_the_results": {"doubts": ["HCl*, with the layer, moves an atom of the slab by about 1.71 Å, so it doesn't simply lie on the face as that was cut.", "Cl*, with the layer, moves an atom of the slab by about 1.74 Å, so it doesn't simply lie on the face as that was cut.", "H*, with the layer, moves an atom of the slab by about 1.74 Å, so it doesn't simply lie on the face as that was cut.", "The top, with the layer, moves an atom of the slab by about 1.7 Å, so it doesn't simply lie on the face as that was cut.", "The top is taken against the reactant's rearranged layer too."]}, "run_times": ["a search for a fragment's layers with the learned potential PET-MAD (102 atoms): 2,910 s on 16 vCPUs (AMD EPYC).", "anneals by molecular dynamics, and relaxations with a learned potential, and not DFT (94 atoms): 142 s on one shared H100.", "relaxations with a learned potential, and not DFT (94 atoms): 2 s on one shared H100.", "rev-vdW-DF2 relaxation of a slab in our DFT code, 5 runs (94 atoms): 66 to 220 s each on 16 vCPUs (AMD EPYC).", "rev-vdW-DF2 single point on a slab in our DFT code, with a search for lower electronic states, 5 runs (94 to 96 atoms): 21 to 281 s each on 16 vCPUs (AMD EPYC, Intel Xeon).", "a search for a fragment's poses with the learned potential PET-MAD (86 atoms): 154 s on 16 vCPUs (AMD EPYC).", "a search for a step's saddles with the learned potential PET-MAD, 2 runs (86 to 96 atoms): 921 to 1,972 s each on 16 vCPUs (AMD EPYC, Intel Xeon).", "a search for a fragment's poses among spectators with the learned potential PET-MAD (96 atoms): 781 s on 16 vCPUs (AMD EPYC).", "rev-vdW-DF2 search for a saddle and its ends in our DFT code, with the learned potential PET-MAD choosing the steps (96 atoms): 1,161 s on 16 vCPUs (Intel Xeon).", "r²SCAN+rVV10 single point on a slab in our DFT code, with a search for lower electronic states, 3 runs (94 to 96 atoms): 152 to 312 s each on 16 vCPUs (AMD EPYC, Intel Xeon).", "optB88-vdW single point on a slab in our DFT code, with a search for lower electronic states, 3 runs (94 to 96 atoms): 43 to 82 s each on 16 vCPUs (AMD EPYC, Intel Xeon).", "RPBE single point on a slab in our DFT code, with a search for lower electronic states, 3 runs (94 to 96 atoms): 28 to 63 s each on 16 vCPUs (AMD EPYC, Intel Xeon).", "rev-vdW-DF2 force constants of an adsorbate by finite differences in our DFT code (96 atoms): 151 s on 16 vCPUs (AMD EPYC)."]}